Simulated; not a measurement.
{"formula": "V3Fe8Al", "space_group": "P3m1", "property": "magnetocrystalline anisotropy and orbital moments", "method": {"name": "r²SCAN with spin–orbit coupling, in the projected form, by second variation, summed by tetrahedra, without the spins' canting", "program": "dft", "known_error": "On 20 ferromagnetic metals in our tests, given their measured structures and orders, it had the measured easy direction for 16 and the anisotropy constant within a factor of two for 10, but another order can reverse its sign. r²SCAN has no unique form for spins that can tilt. On 60 random magnets with small cells, in the DFT code but with smearing, older PAW data and coarser k-meshes, the spin–orbit part in its multicollinear form, which we trust less, differed from the projected form's by a median of 21%, and had the other sign for 6."}, "notes": ["The anisotropy is for 0 K, and includes the dipolar energy. We haven't tested the orbital moments against measurements.", "The remaining notes are on the crystal's structure and ground state.", "r²SCAN puts the magnetic metals Cr, Fe and Co too low in energy beside many of their compounds, so one that has been made can seem unstable, most of all where that element is among its competing phases.", "r²SCAN can give a metal moments that are too large, or that the real one lacks, and can choose the wrong order."], "values": {"anisotropy_constant_MJ_per_m3": -0.33, "anisotropy_energy_meV_per_magnetic_atom": -0.028, "easy_plane_at_right_angles_to": "c", "direction_is_clear_of_the_k_point_error": true, "field_that_turns_it_out_of_the_plane_T": 0.93, "spin_magnetisation_T": 0.89, "orbital_moments_μB": {"spins along c": {"V1": -0.036, "V2": -0.06, "V3": -0.045, "Fe1": 0.047, "Fe2": 0.038, "Fe3": 0.055, "Fe4": 0.048, "Al": -0.002}, "spins along a": {"V1": -0.04, "V2": -0.063, "V3": -0.055, "Fe1": 0.059, "Fe2": 0.048, "Fe3": 0.054, "Fe4": 0.048, "Al": -0.003}}}, "structure": {"cell": {"a": 4.783, "c": 7.694}, "sites": [["V", "1a", 0, 0, 0], ["V", "1a", 0, 0, 0.3901], ["V", "1b", "1/3", "2/3", 0.5153], ["Fe", "1c", "2/3", "1/3", 0.4468], ["Fe", "1c", "2/3", "1/3", 0.9493], ["Fe", "3d", 0.4969, 0.5031, 0.1994], ["Fe", "3d", 0.8344, 0.1656, 0.6971], ["Al", "1b", "1/3", "2/3", 0.8874]], "relaxed_in": "r²SCAN", "starting_structure": "a guess, made by putting other elements into a known structure and scaling its cell"}, "ground_state": {"method": "r²SCAN", "program": "dft", "energy_above_hull_meV_per_atom": 147, "magnetic_order": "ferrimagnetic"}, "notes_on_the_results": {"notes": ["In the calculated order, spins are parallel out to 2.44 Å, and opposed in all of the Fe4–V1 pairs at 2.70 Å and in all of the Fe4–V2 pairs at 2.73 Å. An element's sites are numbered as they come in the structure. The real crystal's pattern can be another.", "Spin–orbit coupling is added to the collinear state by second variation. In r²SCAN the spin moments within atomic spheres are V1 −2.03, V2 −2.18, V3 −2.10, Fe1 2.29, Fe2 2.45, Fe3 2.49, Fe4 2.50, Al −0.09 μB. The magnetic atoms are taken to be those of V1, V2, V3, Fe1, Fe2, Fe3 and Fe4.", "The spins lie in the plane at right angles to c. Along c they cost 0.0284 meV per magnetic atom more, so K = −0.328 MJ/m³, to within about 0.046 from the k-points and how they are summed.", "In meV per magnetic atom, the energy along a less that along c is made of −0.0235 from spin–orbit coupling in second variation with smearing, −0.0019 from removing the smearing and −0.0030 from the dipolar fields between the atoms (without a sample's shape). Half the change in each element's spin–orbit energy is V −0.0121, Fe −0.0108, Al −0.0001. That splits what two elements cause together equally between them, and would add up to the first part if second order were exact.", "Orbital moments are means over a site's atoms, projected on orthogonalised (Löwdin) atomic orbitals, in second variation, and positive where parallel to the atom's spin.", "As a magnet it has no easy axis, and so no magnetic hardness.", "The dipolar part is summed over the spin density of the run without spin–orbit coupling. It leaves out each atom's field on itself, taking an atom to be all the points that lie nearest to it.", "In its projected form, r²SCAN sees the spin density only along the direction that is being tested, so a tilt of the spins away from that direction has no exchange field. Symmetry lets the spins cant when they lie along some of these directions. The projected form leaves out the energy of that canting, which can exceed the whole anisotropy, and reverse its sign.", "The finest k-mesh has 2,304 points. The directions' energies are summed on it by tetrahedra, which have no smearing but converge more slowly with the k-mesh. The density, the spin and orbital moments and the elements' shares have a Gaussian smearing of 0.1 eV. The PAW data and the cutoff, of 561 eV, are the defaults of the DFT code."]}, "run_times": {"this_property": ["r²SCAN single point (12 atoms, 288 k-points, spin-polarised): 45 s on 4 vCPUs (Intel Xeon).", "NumPy and SciPy, dipolar sum over the spin density: 6 s on 4 vCPUs (Intel Xeon).", "r²SCAN single point with force-theorem magnetic anisotropy, continued from the converged state (12 atoms, 288 k-points, 2,304-point k-mesh for the non-self-consistent bands, spin-polarised): 7.5 min on 4 vCPUs (Intel Xeon).", "Together these used 34 vCPU-minutes."]}}